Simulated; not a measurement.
{"formula": "Sr2VO4", "space_group": "Pna2_1", "property": "Bader charges", "method": {"name": "r²SCAN+U (U = 1 eV on V), with Bader's analysis of the density", "program": "our DFT code", "known_error": "In our tests on over 100 crystals, our DFT code's and VASP's mean charges of an element differed by 0.01 e in the median, and by about 0.3 e at most, in perchlorates, where our DFT code's match a calculation with all the electrons."}, "notes": ["Sites are numbered by element in the order of the structure's list, and are given only where an element's atoms differ by 0.05 e or more.", "A Bader charge is not an oxidation state: in a salt it's usually smaller, and in an alloy it also counts how the atoms share the space.", "Our own script averages the atoms' charges, and gives any maximum of the density on a bond between two like atoms of a non-metal or metalloid to those atoms.", "The remaining notes are on the crystal's structure and ground state.", "A crystal with this formula and space group has been made, but this one began from another, predicted structure, and needn't have the same arrangement of atoms.", "r²SCAN+U can choose the wrong magnetic order, or give one to a crystal that really has none.", "A U can give moments to a compound with one d electron that really has none, as it does the metal SrVO₃, and VO₂, whose ions really pair."], "caution": "The crystal's structure or ground state is in some doubt; see the notes after the results.", "values": {"mean_charges_e": {"Sr": 1.61, "V": 2.06, "O": -1.32}, "charges_of_unlike_sites_e": {"O1": -1.29, "O2": -1.33, "O3": -1.33, "O4": -1.29, "O5": -1.31, "O6": -1.34, "O7": -1.36, "O8": -1.31}, "mean_basin_volumes_Å3": {"Sr": 16.7, "V": 8.1, "O": 15.4}}, "structure": {"cell": {"a": 14.03, "b": 5.805, "c": 10.136}, "sites": [["Sr", "4a", 0.0494, 0.2311, 0], ["Sr", "4a", 0.1205, 0.1903, 0.357], ["Sr", "4a", 0.1302, 0.7291, 0.778], ["Sr", "4a", 0.205, 0.6918, 0.1333], ["V", "4a", 0.0283, 0.2755, 0.6471], ["V", "4a", 0.2227, 0.6973, 0.4886], ["O", "4a", 0.012, 0.0647, 0.7693], ["O", "4a", 0.0274, 0.4694, 0.2173], ["O", "4a", 0.046, 0.7836, 0.0046], ["O", "4a", 0.1222, 0.8639, 0.5362], ["O", "4a", 0.1385, 0.3852, 0.5846], ["O", "4a", 0.1992, 0.1398, 0.1315], ["O", "4a", 0.209, 0.4501, 0.9251], ["O", "4a", 0.2426, 0.5073, 0.3536]], "relaxed_in": "r²SCAN+U (U = 1 eV on V)", "starting_structure": "a calculated one from the Open Quantum Materials Database"}, "ground_state": {"method": "r²SCAN+U", "program": "our DFT code", "energy_above_hull_meV_per_atom": 8, "magnetic_order": "antiferromagnetic"}, "notes_on_the_results": {"notes": ["The remaining notes are on the crystal's structure and ground state.", "Another structure of this formula, a measured one (COD 1008477) in space group I4/mmm, lies 8 meV per atom below the crystal."]}, "run_times": {"this_property": ["Our DFT code, r²SCAN+U single point with Bader charges (56 atoms, 48 k-points, spin-polarised): 5.2 min on 16 vCPUs (AMD EPYC)."]}}